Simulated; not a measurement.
{"formula": "Ba2RuRhSi2", "space_group": "P-4m2", "property": "magnetic ground state among collinear orders", "method": {"name": "r²SCAN+rVV10", "program": "dft", "known_error": "On metals with no moment on V to Ni or in an f shell in our tests, it told rightly whether a magnet has a net moment or is an antiferromagnet in 4 of 7, gave moments to 7 of 18 that have no magnetic order, and made weak magnets' moments several times too large. Its competing phases and elements may have used any of our builds. Put on one zero, their energies agreed within 0.13 meV per atom in nine of ten, but about one magnetic run in fifty ended in another state."}, "notes": ["The moments are spins alone, and a site's is that within a sphere whose radius is about 0.4 of its atom's shortest bond.", "The polarisation is averaged over about 0.1 eV.", "r²SCAN+rVV10 can give a metal moments that are too large, or that the real one lacks, and can choose the wrong order."], "caution": "Some of these results are doubtful; see the notes after them.", "structure": {"cell": {"a": 4.195, "c": 9.493}, "sites": [["Ba", "2g", 0, 0.5, 0.2907], ["Ru", "1a", 0, 0, 0], ["Rh", "1b", 0.5, 0.5, 0], ["Si", "2g", 0, 0.5, 0.8842]], "relaxed_in": "r²SCAN+rVV10", "starting_structure": "a calculated one from the Open Quantum Materials Database"}, "values": {"magnetic_order": "ferromagnetic", "kind_of_order_is_decided_in_this_method": false, "net_moment_μB_per_formula_unit": 0.71, "magnetisation_T": 0.049, "site_moments_μB": {"Ba": 0.07}, "spin_polarisation_at_fermi_level_percent": 45, "list_of_orders": [{"order": "parallel spins", "energy_meV_per_magnetic_atom": 0}, {"order": "no moments", "energy_meV_per_magnetic_atom": 33}]}, "ground_state": {"method": "r²SCAN+rVV10", "program": "dft", "energy_above_hull_meV_per_atom": 0}, "notes_on_the_results": {"notes": ["A rougher run with slight opposed spins ended close enough in energy to parallel spins that those may not be the lowest, so the kind of order isn't decided.", "By their coarse meshes of k-points, the list's energies can be several meV off.", "This is the lowest state found from seven collinear starts. The list's distances and energies, per Ba, are from rougher runs with fewer k-points, on the structure relaxed from parallel spins. With the two compared states relaxed and with the full k-points, the best other state lies 33 meV per Ba higher. Most of the moment lies outside the spheres of the atoms that count as magnetic, so these energies aren't couplings between those atoms' spins. One rougher run, whose opposed spins are slight within the atomic spheres, ended 8.2 meV per Ba above parallel spins, and isn't counted among the other states. So parallel spins may lead by less or not at all."]}}